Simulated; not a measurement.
{"formula": "La5Pb3S", "space_group": "P6_3/mcm", "property": "relaxed structure and formation energy", "method": {"name": "r²SCAN", "program": "our DFT code", "known_error": "On alloys and other crystals with few anions or none in our tests, it missed measured formation enthalpies by 0.05 eV per atom and volumes by 1.5% on average. Its competing phases and elements may have used one too. Put on one zero, their energies agreed within 0.13 meV per atom in nine of ten, but about one magnetic run in fifty ended in another state."}, "notes": ["A learned potential took the relaxation's first steps, and DFT finished it. No distortion of lower symmetry was looked for, except any that an order of spins or orbitals brings, so the crystal may be unstable against one.", "The hull is built from a list of measured and predicted phases of these elements, in the same method. Most of those were relaxed by a learned potential and then loosely by DFT, which in a few left the potential's cell as it was.", "Without spin–orbit coupling, which lowers free atoms of Tl, Pb, Bi and Po, the cohesive energy is too high.", "The states at the Fermi level are averaged over about 0.1 eV.", "A label such as La1 counts that element's sites, in the structure's order.", "The formation energy is relative to double hcp La, fcc Pb and orthorhombic S₈.", "Our list of phases has no other structure of this formula, so none was compared."], "caution": "Some of these results are doubtful; see the notes after them.", "values": {"formation_energy_eV_per_atom": -1.221, "energy_above_hull_meV_per_atom": 0, "cohesive_energy_eV_per_atom": 4.67, "band_gap_eV": 0.0, "states_at_fermi_level_per_eV_per_atom": 0.49, "unenhanced_sommerfeld_coefficient_mJ_per_K2_per_mol_of_atoms": 1.15, "density_g_per_cm3": 7.73, "volume_Å3_per_atom": 32.18, "magnetic_order": "ferromagnetic", "kind_of_order_is_decided_in_this_method": false, "net_moment_μB_per_formula_unit": 0.93, "formation_energy_with_spin_orbit_eV_per_atom": -1.241, "band_gap_with_spin_orbit_eV": 0.0, "states_at_fermi_level_with_spin_orbit_per_eV_per_atom": 0.5, "dimensions_of_bonding": 3, "is_polar": false, "nearest_neighbours_Å": {"La–S": 2.96, "La–Pb": 3.34}, "neighbours": {"La1": "6 Pb at 3.47 Å and 8 La (2 at 3.58 and 6 at 4.14 Å)", "La2": "2 S at 2.96 Å (74° apart), 5 Pb (2 at 3.34, 1 at 3.49 and 2 at 3.87 Å) and 6 La (2 at 4.08 and 4 at 4.14 Å)", "Pb": "9 La at 3.34 to 3.87 Å", "S": "6 La at 2.96 Å [SLa₆ octahedron]"}, "lowest_mixture_of_other_formulas": [{"formula": "La4Pb3", "space_group": "I-43d", "share_of_atoms": 0.778, "formation_energy_eV_per_atom": -0.848, "structure_is_from": "the Materials Project"}, {"formula": "LaS", "space_group": "Fm-3m", "share_of_atoms": 0.222, "formation_energy_eV_per_atom": -2.435, "structure_is_from": "the Materials Project"}], "energy_above_that_mixture_meV_per_atom": -20}, "structure": {"cell": {"a": 9.669, "c": 7.155}, "sites": [["La", "4d", "1/3", "2/3", 0], ["La", "6g", 0.2435, 0, 0.25], ["Pb", "6g", 0.6047, 0, 0.25], ["S", "2b", 0, 0, 0]], "relaxed_in": "r²SCAN", "before_relaxation": {"source": "a calculated one from the Materials Project", "space_group": "P6_3/mcm", "cell": {"a": 9.66, "c": 7.154}, "sites": [["La", "4d", "1/3", "2/3", 0], ["La", "6g", 0.2435, 0, 0.25], ["Pb", "6g", 0.605, 0, 0.25], ["S", "2b", 0, 0, 0]]}}, "notes_on_the_results": {"notes": ["The values with spin–orbit coupling rest on a further run, with no atom moved and the spins started along c. All the others leave it out. In our tests on six compounds, our DFT code and VASP differed by 0.01 eV per atom on average in the coupling's effect on the formation energy. The coupling's change in the states at the Fermi level is only rough, above all near a band's edge, since its tetrahedra aren't corrected for the bands' curvature.", "The relaxed crystal is itself among the listed phases, one from the Materials Project, and the Materials Project or the COD lists a sample in its space group.", "The magnetic order is undecided, since a rougher run with opposed spins, which are slight within the atomic spheres, ended near or below parallel spins and wasn't followed up. DFT often gives a metal weak moments that the real one lacks, so this one's may not be real."]}, "run_times": {"relaxation_and_ground_state": ["Our DFT code, r²SCAN single point, 3 runs (18 atoms): from 23 s (80 k-points, light settings) to 1.9 min (36 k-points, spin-polarised) on 4 vCPUs, summing to 2.7 min.", "Our DFT code, r²SCAN single point, 14 runs (spin-polarised): from 18 s (18 atoms, 80 k-points, light settings) to 80 s (36 atoms, 48 k-points, light settings) on 16 vCPUs, summing to 11 min.", "Our DFT code, r²SCAN relaxation (18 atoms, 80 k-points, spin-polarised, 5 steps): 46 s on 16 vCPUs (AMD EPYC).", "Our DFT code, r²SCAN single point (18 atoms, 80 k-points, spin-polarised, light settings): 77 s on 16 vCPUs (AMD EPYC).", "Our DFT code, r²SCAN single point with band energies (18 atoms, 175 k-points, bands at 64 k-points, spin-polarised): 82 s on 16 vCPUs (AMD EPYC).", "Our DFT code, r²SCAN single point with density of states (18 atoms, 36 k-points, 288-point k-mesh for the density of states, spin-polarised): 33 s on 16 vCPUs (AMD EPYC).", "Our DFT code, r²SCAN+SOC single point with density of states (18 atoms, 36 k-points, 288-point k-mesh for the density of states): 12 min on 16 vCPUs (AMD EPYC).", "Together these used 7.2 vCPU-hours."]}}